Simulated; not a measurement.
{"formula": "Li3Pt3O8", "space_group": "R-3m", "property": "relaxed structure and formation energy", "method": {"name": "r²SCAN", "program": "our DFT code", "known_error": "On oxides and halides in our tests, it missed measured formation enthalpies by 0.07 eV per atom and volumes by 1% on average. Its competing phases and elements may have used any of our builds. Put on one zero, their energies agreed within 0.13 meV per atom in nine of ten, but about one magnetic run in fifty ended in another state."}, "notes": ["A learned potential took the relaxation's first steps, and DFT finished it. No distortion of lower symmetry was looked for, except any that an order of spins or orbitals brings, so the crystal may be unstable against one.", "The values with spin–orbit coupling rest on a further run, with no atom moved and the spins started along c. All the others leave it out. In our tests on six compounds, our DFT code and VASP differed by 0.01 eV per atom on average in the coupling's effect on the formation energy.", "In our tests the cohesive energies of 22 transition metals missed by 0.4 eV per atom on average, and a compound carries its elements' errors in proportion.", "A label such as Li1 counts that element's sites, in the structure's order.", "The formation energy is relative to bcc Li, fcc Pt and O₂ molecules.", "Our list of phases has no other structure of this formula, so none was compared.", "Its two gaps alone don't show whether spin–orbit coupling has inverted the bands.", "Without a U, r²SCAN can turn an insulating oxide or halide with moments into a metal.", "r²SCAN can give a metal moments that are too large, or that the real one lacks, and can choose the wrong order."], "caution": "Some of these results are doubtful; see the notes after them.", "values": {"formation_energy_eV_per_atom": -1.175, "energy_above_hull_meV_per_atom": 0, "cohesive_energy_eV_per_atom": 4.35, "band_gap_eV": 0.0, "states_at_fermi_level_per_eV_per_atom": 0.05, "unenhanced_sommerfeld_coefficient_mJ_per_K2_per_mol_of_atoms": 0.13, "density_g_per_cm3": 8.01, "volume_Å3_per_atom": 10.87, "magnetic_order": "antiferromagnetic", "kind_of_order_is_decided_in_this_method": true, "net_moment_μB_per_formula_unit": 0.0, "formation_energy_with_spin_orbit_eV_per_atom": -1.197, "band_gap_with_spin_orbit_eV": 0.06, "dimensions_of_bonding": 3, "is_polar": false, "nearest_neighbours_Å": {"Li–O": 1.98, "Pt–O": 2.0}, "neighbours": {"Li1": "6 O at 2.08 Å [LiO₆ octahedron, angles 85 to 95°]", "Li2": "4 O (3 at 1.98 and 1 at 2.12 Å) [LiO₄ tetrahedron, angles 105 to 113°]", "Pt": "6 O (4 at 2.00 and 2 at 2.03 Å) [PtO₆ octahedron, angles 81 to 99°]", "O1": "3 Pt at 2.03 Å and 1 Li at 2.12 Å", "O2": "2 Li at 1.98 and 2.08 Å and 2 Pt at 2.00 Å"}, "shortest_distances_of_other_pairs_Å": {"Li–Pt": 2.94, "Pt–Pt": 3.06, "Li–Li": 3.15}, "lowest_mixture_of_other_formulas": [{"formula": "Li4Pt5O12", "space_group": "C2/c", "share_of_atoms": 0.75, "formation_energy_eV_per_atom": -1.132, "structure_is_by_analogy": true}, {"formula": "Li2PtO3", "space_group": "C2", "share_of_atoms": 0.214, "formation_energy_eV_per_atom": -1.495, "structure_is_from": "the Materials Project"}, {"formula": "O2", "space_group": "C2/m", "share_of_atoms": 0.036, "formation_energy_eV_per_atom": -0.028, "structure_is_from": "the Materials Project"}], "energy_above_that_mixture_meV_per_atom": -4}, "structure": {"cell": {"a": 6.114, "c": 14.11}, "sites": [["Li", "3a", 0, 0, 0], ["Li", "6c", 0, 0, 0.3883], ["Pt", "9d", 0.5, 0, 0.5], ["O", "6c", 0, 0, 0.2379], ["O", "18h", 0.1533, 0.8467, 0.0921]], "relaxed_in": "r²SCAN", "before_relaxation": {"source": "a calculated one from the Alexandria database", "space_group": "R-3m", "cell": {"a": 6.206, "c": 14.372}, "sites": [["Li", "3a", 0, 0, 0], ["Li", "6c", 0, 0, 0.3897], ["Pt", "9d", 0.5, 0, 0.5], ["O", "6c", 0, 0, 0.2373], ["O", "18h", 0.153, 0.847, 0.0925]]}}, "notes_on_the_results": {"notes": ["The hull is built from a list of measured and predicted phases of these elements, in the same method. Most of those were relaxed by a learned potential and then loosely by DFT, which in a few left the potential's cell as it was. Unlike the crystal, the competing phases and elements weren't searched for opposed orders of spins that no one atom holds, which could lower some of them.", "The states at the Fermi level are averaged over about 0.1 eV. Its bands overlap so little that this average may be what gives it most of them, so they and the Sommerfeld coefficient are only rough.", "Through its 6 O, Li1 shares edges with 6 Pt, and corners with 6 Li (Li–O–Li 126°). Through its 4 O, Li2 shares corners with 3 Li (Li–O–Li 126°) and 9 Pt. Through its 6 O, Pt shares edges with 2 Li and 4 Pt, and corners with 6 Li.", "The relaxed crystal is itself among the listed phases, one from Alexandria.", "Each spin is spread over several atoms or lies between them. The spin density's absolute value adds up to 0.96 μB per formula unit, and the moments within atomic spheres, without their signs, to 0.77. The state that counts as parallel spins has a net moment of 0.99 μB per formula unit.", "Any gap is under 0.05 eV, as the valence and conduction bands touch or nearly do. They are at most 0.01 eV apart."]}, "run_times": {"relaxation_and_ground_state": ["The learned potential PET-MAD, first guess at the structure, which DFT may not use (14 atoms): 11 s on 4 vCPUs (AMD EPYC).", "Our DFT code, r²SCAN single point, 7 runs: from 7 s (14 atoms, 5×5×5 k-mesh, light settings) to 23 s (14 atoms, 5×5×5 k-mesh, spin-polarised, light settings) on 4 vCPUs (Intel Xeon), summing to 97 s.", "Our DFT code, r²SCAN single point, 4 runs (spin-polarised): from 12 s to 23 s (both of those: 28 atoms, 64 k-points, light settings) on 16 vCPUs (Intel Xeon), summing to 69 s.", "Our DFT code, r²SCAN relaxation (14 atoms, 7×7×7 k-mesh, spin-polarised, 7 steps): 19 s on 16 vCPUs (Intel Xeon).", "Our DFT code, r²SCAN single point, 12 runs (spin-polarised): from 16 s (14 atoms, 98 k-points, light settings) to 4.0 min (28 atoms, 338 k-points) on 4 vCPUs (Intel Xeon), summing to 18 min.", "Our DFT code, r²SCAN single point with band energies, 4 runs (28 atoms, 338 k-points, spin-polarised): from 77 s (bands at 13 k-points) to 89 s (bands at 5 k-points) on 4 vCPUs (Intel Xeon), summing to 5.5 min.", "Our DFT code, r²SCAN single point with density of states (28 atoms, 64 k-points, 512-point k-mesh for the density of states, spin-polarised): 2.5 min on 4 vCPUs (Intel Xeon).", "Our DFT code, r²SCAN+SOC single point with density of states (28 atoms, 64 k-points, 512-point k-mesh for the density of states): 4.2 min on 16 vCPUs (Intel Xeon).", "Our DFT code, r²SCAN+SOC single point with band energies (28 atoms, 64 k-points, bands at 10 k-points): 11 min on 4 vCPUs (Intel Xeon).", "Our DFT code, r²SCAN+SOC single point with band energies (28 atoms, 64 k-points, with a search for the band edges over many further k-points): 14 min on 16 vCPUs (Intel Xeon).", "Together these used 7.9 vCPU-hours."]}}